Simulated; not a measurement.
{"formula": "C18H10N2SSe", "space_group": "Pmn2_1", "property": "band gap", "method": {"name": "HSE06, without phonons or spin–orbit coupling, but for the values that name the coupling", "program": "dft", "known_error": ""}, "notes": ["HSE06's band edges were sought on its k-mesh, at points where the ground state's bands lie at or near their edges, and where its own levels pointed to a narrower gap. So a place that symmetry doesn't fix is usually taken from those bands, and is only rough.", "Coordinates of k are in the reciprocal axes of the conventional cell."], "values": {"band_gap_eV": 2.9, "gap_type": "indirect", "valence_top_at": "Γ", "conduction_bottom_at": "near k = (0, 0.36, 0)", "least_direct_gap_eV": 2.93, "least_direct_gap_at": "near k = (0, 0.3, 0)", "band_gap_with_spin_orbit_eV": 2.9}, "structure": {"cell": {"a": 23.754, "b": 7.103, "c": 3.97}, "sites": [["C", "4b", 0.0576, 0.0174, 0], ["C", "4b", 0.0605, 0.8343, 0.113], ["C", "4b", 0.1042, 0.1378, 0.0527], ["C", "4b", 0.1097, 0.773, 0.2826], ["C", "4b", 0.1172, 0.59, 0.4157], ["C", "4b", 0.155, 0.9052, 0.3097], ["C", "4b", 0.1675, 0.5384, 0.5607], ["C", "4b", 0.2058, 0.8476, 0.4613], ["C", "4b", 0.2122, 0.6681, 0.5823], ["H", "4b", 0.0825, 0.491, 0.4037], ["H", "4b", 0.1014, 0.2827, 0.9654], ["H", "4b", 0.1731, 0.3966, 0.6564], ["H", "4b", 0.2398, 0.9486, 0.4786], ["H", "4b", 0.2518, 0.6271, 0.6958], ["N", "4b", 0.1515, 0.0852, 0.1947], ["Se", "2a", 0, 0.6633, 1.0326], ["S", "2a", 0, 0.1101, 0.7782]], "relaxed_in": "r²SCAN+rVV10", "starting_structure": "a measured one from the Crystallography Open Database"}, "ground_state": {"method": "r²SCAN+rVV10", "program": "dft", "energy_above_hull_meV_per_atom": 242, "band_gap_eV": 2.23, "magnetic_order": "none"}, "notes_on_the_results": {"notes": ["Spin–orbit coupling doesn't change the gap in r²SCAN on this structure, and so is taken not to change HSE06's.", "The remaining notes are on the crystal's structure and ground state.", "Its volume ends 6% smaller than in the measured structure from which it began. The calculation leaves out thermal and zero-point expansion."]}, "run_times": {"this_property": ["HSE06 single point with band energies (64 atoms, 18 k-points, bands at 9 k-points): 2.4 min on 32 vCPUs (Intel Xeon).", "r²SCAN single point, 2 runs (64 atoms): 19 s (18 k-points) and 32 s (56 k-points) on 16 vCPUs (Intel Xeon).", "r²SCAN single point with band energies, 2 runs (64 atoms, 18 k-points): 23 s (bands at 60 k-points) and 44 s (bands at 26 k-points) on 16 vCPUs.", "r²SCAN+SOC single point with band energies (64 atoms, 18 k-points, with a search for the band edges over many further k-points): 5.4 min on 16 vCPUs (Intel Xeon).", "Together these used 3.2 vCPU-hours.", "Of these, the runs added for a study of the band edges with spin–orbit coupling (methods run: r²SCAN, r²SCAN+SOC) used 2.0 vCPU-hours.", "A calculation may also rest on runs that weren't added for it."]}}